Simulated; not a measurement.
{"formula": "C6H6CdN10O2S", "space_group": "P-1", "property": "band gap under pressure", "method": {"name": "r²SCAN+rVV10, from cells of slightly less and more volume with the shape and atoms relaxed, at 0 K", "program": "dft", "known_error": "In our tests of r²SCAN on nine mostly stiff crystals without moments, the gap's dE/d ln V was on average 1.0 eV from the measured one and its dE/dP 7 meV per GPa, though a soft crystal's error per GPa can be many times that."}, "notes": ["Its molecules, chains or layers are only weakly bound to one another, so the modulus, and any slope per GPa, is rough.", "The remaining notes are on the crystal's structure and ground state.", "r²SCAN makes azides too stable beside N₂. So an azide can seem stable though the real one would release energy by giving off N₂.", "The gap in r²SCAN+rVV10 is typically 20 to 30% too narrow, by our tests."], "caution": "Some of these results are doubtful; see the notes after them.", "values": {"gap_slope_with_pressure_meV_per_GPa": 42.5, "gap_slope_with_log_volume_eV": -0.65, "least_direct_gap_slope_with_log_volume_eV": -0.55, "hydrostatic_bulk_modulus_GPa": 15.4}, "structure": {"cell": {"a": 6.535, "b": 9.841, "c": 10.751, "alpha": 64.88, "beta": 81.98, "gamma": 89.3}, "sites": [["Cd", "2i", 0.2335, 0.0103, 0.072], ["C", "2i", 0.0056, 0.3831, 0.183], ["C", "2i", 0.0976, 0.8569, 0.7485], ["C", "2i", 0.1493, 0.3125, 0.1312], ["C", "2i", 0.2521, 0.6728, 0.3368], ["C", "2i", 0.2792, 0.602, 0.4721], ["C", "2i", 0.3145, 0.8514, 0.3954], ["O", "2i", 0.4197, 0.5442, 0.7347], ["O", "2i", 0.4885, 0.1783, 0.364], ["N", "2i", 0.0834, 0.1642, 0.1745], ["N", "2i", 0.0784, 0.1486, 0.8793], ["N", "2i", 0.1518, 0.7256, 0.7401], ["N", "2i", 0.1659, 0.1895, 0.7628], ["N", "2i", 0.2438, 0.2298, 0.6489], ["N", "2i", 0.2734, 0.8266, 0.2913], ["N", "2i", 0.3192, 0.7174, 0.5091], ["N", "2i", 0.324, 0.6388, 0.0059], ["N", "2i", 0.3795, 0.758, 0.9858], ["N", "2i", 0.4354, 0.8829, 0.9632], ["H", "2i", -0.0053, 0.4979, 0.1684], ["H", "2i", 0.1954, 0.959, 0.6989], ["H", "2i", 0.222, 0.6238, 0.2681], ["H", "2i", 0.2935, 0.3605, 0.0646], ["H", "2i", 0.2774, 0.4849, 0.5439], ["H", "2i", 0.3449, 0.959, 0.3952], ["S", "2i", 0.3772, 0.6971, 0.6623]], "relaxed_in": "r²SCAN+rVV10", "starting_structure": "a measured one from the Crystallography Open Database"}, "ground_state": {"method": "r²SCAN+rVV10", "program": "dft", "energy_above_hull_meV_per_atom": 405, "band_gap_eV": 3.29, "magnetic_order": "none"}, "notes_on_the_results": {"notes": ["With 2% less and more volume (steps of 0.02 in ln V), and the shape and atoms relaxed, the pressure changes by +0.33 and −0.29 GPa, which is a bulk modulus of 15.4 GPa. Each 1% of volume changes a by 0.36%, b by 0.45% and c by 0.36%, and the angles too.", "The r²SCAN+rVV10 gap changes by +15 meV when squeezed and by −12 meV when stretched, so dE/d ln V is −0.65 eV and dE/dP is 42.5 meV per GPa.", "The least direct gap changes by +12 meV when squeezed and by −10 meV when stretched, so its dE/d ln V is −0.55 eV and its dE/dP is 35.5 meV per GPa.", "A slope of under 1 eV in the volume is within the method's error, so even its sign is unsure."]}, "run_times": {"this_property": ["r²SCAN+rVV10 relaxation in a fixed cell, 11 runs (52 atoms, 72 k-points): from 37 s (1 step) to 3.7 min (9 steps) on 16 vCPUs, summing to 18 min.", "r²SCAN+rVV10 single point with band energies, 3 runs (52 atoms, 16 k-points): from 21 s (bands at 80 k-points) to 88 s (bands at 81 k-points) on 16 vCPUs, summing to 2.5 min.", "Together these used 5.4 vCPU-hours."]}}